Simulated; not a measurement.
{"formula": "Ca12Al14O33", "space_group": "I-4", "property": "refractive index and optical absorption", "method": {"name": "r²SCAN by independent particles, moved to HSE06's gap, without excitons, local fields, phonons or spin–orbit coupling", "program": "dft", "known_error": "In our tests on 54 crystals with direct gaps over 1.2 eV, it missed the refractive index measured below the gap by 3% on average, while Abbe numbers were about a quarter too high, and absorption near the edge was often only half the measured."}, "notes": ["The onsets share the error of HSE06's gap. In our tests on 150 semiconductors to which it gave 1 to 4 eV, HSE06 missed the measured gap by 0.3 eV on average, and was up to about 1 eV too narrow in ionic ones.", "The remaining notes are on the crystal's structure and ground state.", "The gap in r²SCAN is typically 20 to 30% too narrow, by our tests."], "structure": {"cell": {"a": 12.002, "c": 11.903}, "sites": [["Ca", "4e", 0, 0, 0.3213], ["Ca", "4f", 0, 0.5, 0.5144], ["Ca", "8g", 0.1113, 0.2468, 0.1227], ["Ca", "8g", 0.1353, 0.7543, 0.6232], ["Al", "2a", 0, 0, 0], ["Al", "2c", 0, 0.5, 0.25], ["Al", "8g", 0.0165, 0.7691, 0.8566], ["Al", "8g", 0.0182, 0.7304, 0.3925], ["Al", "8g", 0.1259, 0.2504, 0.6256], ["O", "2b", 0, 0, 0.5], ["O", "8g", 0.0353, 0.192, 0.7232], ["O", "8g", 0.0373, 0.308, 0.5249], ["O", "8g", 0.058, 0.5972, 0.3411], ["O", "8g", 0.0593, 0.8932, 0.9207], ["O", "8g", 0.0675, 0.3181, 0.9364], ["O", "8g", 0.0691, 0.1938, 0.3068], ["O", "8g", 0.1473, 0.7114, 0.816], ["O", "8g", 0.1534, 0.7797, 0.4273]], "relaxed_in": "r²SCAN", "starting_structure": "a calculated one from the Materials Project"}, "values": {"refractive_index_at_long_wavelengths": 1.62, "electronic_permittivity": 2.62, "refractive_index_at_589_nm": 1.64, "refractive_index_at_589_nm_by_polarisation": {"across c": 1.64, "along c": 1.65}, "birefringence_at_long_wavelengths": 0.01, "birefringence_at_589_nm": 0.01, "abbe_number": 43, "onset_of_direct_absorption_at_1_per_μm_eV": 5.54, "onset_above_band_gap_eV": 2.37, "onset_of_direct_absorption_at_10_per_μm_eV": 6.15, "direct_absorption_at_589_nm_per_μm": 0, "efficiency_of_an_ideal_solar_cell_0.5_μm_thick_by_direct_absorption_percent": 1.0}, "measured": ["Measured on Ca12Al14O33 (I-43d): refractive index 1.608 (at 589 nm).", "Measured on Ca12Al14O33 (cubic, I-43d): refractive index 1.608 (at 589 nm, may contain some hydroxyl).", "Measured on Ca12Al14O33 (I-43d): refractive index 1.611 (at 589 nm)."], "ground_state": {"method": "r²SCAN", "program": "dft", "energy_above_hull_meV_per_atom": 17, "magnetic_order": "none"}, "notes_on_the_results": {"notes": ["Every transition is moved up by 0.90 eV, which makes the least direct gap 3.17 eV, as in HSE06. That is also its band gap.", "The transition across r²SCAN's least direct gap, at Γ, is weak: its Kane energy 2|p|²/m is 0.12 eV, as a mean over polarisations (0.18 across c and 0.00 along c). That is summed over the 2 transitions within about 0.03 eV of the lowest. The first transition at that point whose mean Kane energy is 1 eV or more lies 2.73 eV higher.", "Direct absorption that is under 1 per μm, but can still matter in a thick piece, begins at the least direct gap of 3.17 eV.", "The polarisations' onsets lie close together: their spread, from where one reaches 1 per μm to where all do, is 0.05 eV.", "Up to 10 eV, the mean ε₂, smoothed, has a peak of 1.1 at 6.7 eV.", "Sunlight (AM1.5G) offers 1.2 mA/cm² above the band gap of 3.17 eV, of which a film 500 nm thick on a mirror, with no reflection at its front, absorbs 0.4. With only the radiative loss of a perfect absorber with that gap, a film's efficiency would be 1.0%.", "The remaining notes are on the crystal's structure and ground state.", "The crystal's relaxation began in space group P1 with 59 atoms in the primitive cell, and ended within 0.03 Å of the higher symmetry of space group I-4."]}, "run_times": {"this_property": ["HSE06 single point with band energies (59 atoms, 8 k-points, bands at 4 k-points): 70 s on 32 vCPUs (AMD EPYC).", "r²SCAN single point with independent-particle optics, 2 runs (59 atoms, 3×3×3 k-mesh): 76 s (1 k-point for the optics, 144 empty bands) and 98 min (240 empty bands) on 16 vCPUs (AMD EPYC).", "Together these used 27 vCPU-hours."]}}